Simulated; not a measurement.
{"formula": "Rb3Bi3UTe8", "space_group": "R-3m", "property": "band gap", "method": {"name": "HSE06, without phonons or spin–orbit coupling", "program": "dft", "known_error": "We have no test on such magnets, and in our tests on four magnetic dioxides of actinides HSE06 missed the measured gap by 0.3 eV on average."}, "notes": ["Whether the gap is direct is judged in the zone of the magnetic cell, which is twice as large as the crystal's primitive cell and folds its bands.", "Spin–orbit coupling, which is left out, may narrow this gap.", "In our tests on 266 insulators with bismuth, it took 0.45 eV off the gap in the median, and up to 1.7.", "HSE06 with spin–orbit coupling isn't set up here for magnets.", "The remaining notes are on the crystal's structure and ground state.", "A partly filled 5f shell has several states in r²SCAN, and a calculation can end in one that is up to 0.1 eV per atom above the lowest, with another gap and another ranking of the magnetic orders.", "The ground state's moments on uranium are the spins alone, without the orbital moments that spin–orbit coupling brings. The real moments on uranium, and their order, may be quite different, or they may vanish.", "The ground state's band edges weren't searched for again with spin–orbit coupling, so its gap with that may be too wide. The ground state's two gaps alone don't show whether spin–orbit coupling has inverted the bands.", "r²SCAN+rVV10 can choose the wrong magnetic order, or give one to a crystal that really has none."], "caution": "The crystal's structure or ground state is in some doubt; see the notes after the results.", "structure": {"cell": {"a": 9.006, "c": 25.851}, "sites": [["Rb", "9d", 0.5, 0, 0.5], ["Bi", "9e", 0.5, 0, 0], ["U", "3a", 0, 0, 0], ["Te", "6c", 0, 0, 0.2648], ["Te", "18h", 0.1642, 0.8358, 0.0671]], "relaxed_in": "r²SCAN+rVV10", "starting_structure": "a calculated one from the Alexandria database"}, "values": {"band_gap_eV": 1.85, "gap_type": "indirect", "least_direct_gap_eV": 2.0, "band_gap_with_spin_orbit_eV": null}, "ground_state": {"method": "r²SCAN+rVV10", "program": "dft", "energy_above_hull_meV_per_atom": 27, "band_gap_eV": 0.87, "band_gap_with_spin_orbit_eV": 0.6, "magnetic_order": "antiferromagnetic", "kind_of_order_is_decided_in_this_method": false}, "notes_on_the_results": {"notes": ["The remaining notes are on the crystal's structure and ground state.", "The magnetic order is undecided, since the lowest states are too close to rank with confidence.", "In its magnetic order, a distortion strains the crystal by up to 0.4%, which is averaged out in the structure that is given."]}, "run_times": {"this_property": ["HSE06 single point with band energies, 2 runs (30 atoms, 4 k-points, bands at 5 k-points, spin-polarised): 27 to 40 min each on 32 vCPUs (Intel Xeon).", "PBEsol+U single point, 2 runs (30 atoms, 3 k-points, spin-polarised): 61 s to 1.9 min each on 4 vCPUs (Intel Xeon).", "PBEsol+U search for the lowest filling of the orbitals (30 atoms, 3 k-points, spin-polarised, light settings): 18 min on 4 vCPUs (Intel Xeon).", "Together these used 37 vCPU-hours."]}}